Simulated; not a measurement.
{"film": "HfN", "face": "HfN(100)", "precursor": "HfF4", "co_reactants": ["NH3", "H2"], "about": "A calculated cycle of thermal atomic layer deposition (ALD), in growth on one face of the film itself, so it says nothing of nucleation on another material. Its values are calculated, and use a measurement only where they say so. The precursor and the process may never have been tried, and volatility wasn't calculated. * marks an adsorbed species, (g) a gas and (s) a solid. Formulas show which atoms are joined, and no multiple bonds.", "caveat": "In rev-vdW-DF2's tests of this slab with Cl, CO and an adatom, a finer k-mesh than the energies' moved an energy of adsorption by up to 0.02 eV (1.1%), a wider cell (where the site was the same) by 0.01 eV (0.6%), and more held layers by 0.07 eV (3.0%), where the percentages are of those energies' mean size. Its low work function can bring the program's warning of density in the vacuum, but 7.5 Å more vacuum moved the energies of NH₃, NH₂ and Br by at most 0.001 eV (0.1% of their binding). Vibrations are taken on a rigid slab, so by the reduced mass the stretch of a bond to one of its N, other than H's, can be a quarter or more too low.", "series": ["Thermal ALD on HfN(100) with NH3 and then H2, in which the metal's precursor changes", "Thermal ALD on HfN(100) from HfF4, in which the co-reactant changes", "Thermal ALD from HfF4 and NH3 and then H2, in which the film or its face changes"], "conditions": "HfF4 at 10 Pa for 2 s, then NH3 at 100 Pa for 10 s, then H2 at 100 Pa for 10 s, each followed by 5 s in vacuum. Single HfF4 units are in equilibrium with larger molecules, which are taken to land as such units with no barrier.", "method": {"slab": "The slab was cut from the crystal at rev-vdW-DF2's lattice (a = 4.529 Å), and is 6.9 Å thick, with its lowest 50% of atoms held and Hf and N outermost. In rev-vdW-DF2 it had the lowest surface energy of 6 endings with the film's own formula, of 6 low-index faces that aren't polar, each in its smallest cell.", "dft": "Plane-wave PAW DFT in our DFT code. Each adsorbed fragment and each step was calculated alone on a slab about 11 to 14 Å wide. Learned potentials proposed poses and paths, and rev-vdW-DF2 gave the structures and the adsorbates' harmonic vibrations. r²SCAN+rVV10, optB88-vdW and RPBE are single points on those. optB88-vdW is close kin to rev-vdW-DF2, so their agreement shows little. RPBE has no dispersion, and can leave a molecule unbound on those structures, which acts as a false barrier to its landing, so its kinetics means little for bulky precursors.", "network": "The steps were listed by rule: the loss of each ligand, the scissions of small fragments, chosen transfers of H and of ligands, and the ways to volatile products. A step outside that list may be faster. A metal complex or silane that any of our cycles doses is taken only in the pose in which it lands, even where a step makes it on the face. Some have a form that is lower by 0.2 to about 2 eV, so such a step can be far too slow. On a nitride the metal can also take one NH3, or a fragment of it, which may have fewer H as ligands leave. It keeps that while its other ligands leave in one assumed order. The metal and its N then join a nitride as at a kink, bare or with one adsorbed O, or in the further run with one halogen, and nitrides can grow in every run. No N bridges two adsorbed metal atoms, and the slab's own N can be bonded to, but leaves only by way of the solid. An amine or a hydrazine gives the metal N only by breaking on the face. For crowding, species with only N, H and the metal count as a co-reactant's, whichever reactant brought their N.", "rates": "Harmonic transition-state theory, on the adsorbates' own modes less a saddle's lowest, with those under 50 cm⁻¹ raised to that, and ideal gases with their full entropy. There's no tunnelling, and equivalent paths count once. Diffusion and a molecule's landing in its adsorbed state are assumed to have no barrier. An atom joins or leaves a solid, with no barrier, as a bare adatom. On a flat face a lone one usually lies well above the solid, so the last ligand may leave more easily at a real step or island. A metal atom can also do so with one of the face's O, as at a kink, and in a further run with one halogen. Either can give etching, which may or may not be real. Where DFT's layers of a compound film's own elements, or of Al or Zn, gather into islands, atoms also pass straight between those and the solids, which can speed etching as well as growth, though a step's values are a lone adatom's. Other atoms first have to leave theirs.", "simulation": "Our own mean-field rate equations, with 15 sites a nm² and nothing fitted to measurements, ran from the clean face for up to 100 cycles. Residues can go on building up for thousands, so even a growth that isn't marked as still changing may later fall, or stop. By-products never return, one with a metal, Si or B but no C or H leaves no faster than its vapour pressure in that functional allows (where it isn't also a reactant, and the calculated solids and 100 Pa of O2 can make it up; RPBE's is often many powers of ten above the others', and can give false etching), and the face keeps its structure. In a cycle, residues stay on top and block the face, and a solid that their chemical potentials favour is only noted. The precursor was also run by itself, on the steps that all its cycles on this face share, and once more with its metal's carbides, nitrides, oxides and phosphides free to grow and one atomic layer of the film within reach. Any carbon of its own can also become graphite, with no barrier, in a third such run, and in no other. In those three its own O, and its N except on a nitride, are crowded as its other fragments are. No other solid has a surface of its own, so the model can miss the growth of an oxide that ends a real window. The cycles ended sooner only where they repeated exactly, or were very slow to integrate. Any others are marked as still changing if their deposit varied by over 5% plus 0.005 atoms a nm² in the last 30, unless they swing. A swing's mean can depend on the time steps. The metal and each calculated compound of the film's two elements can grow, with no barrier to nucleation or to mixing, though a bare metal atom reaches a compound only through its pure solid, and one atomic layer of the earlier film can react in each cycle, or in the whole of a reactant's run by itself. Many windows rest on that depth. Bare foreign adatoms that are under 1e-20 a site name no solid, unless the face also holds islands of them, or bare carbon chains.", "crowding": "A fragment's binding weakens as in DFT's layers of it, or of one with the same two or more atoms other than H, and steeply beyond the densest, which a small cell can make too sharp for a large ligand. Any other, and NH3, is raised by the layer's spreading pressure times its van der Waals footprint, and if it's volatile by at most its binding. Any attraction in DFT's layers is left out, unless single atoms gather into islands. A gas with a calculated vapour pressure counts as volatile above 1e-4 Pa, a sharp switch that can itself start or stop the growth. Only this cycle's own layers lend their curves, so another cycle on this face may crowd the same fragment differently. A molecule that may lie on top of the layer takes almost no room, so one that evaporates slowly can pile up past a layer. A metal complex's saddle is raised as its reactants are, and any other by the mean of its two sides. There are no hydrogen bonds between unlike species, so NH3 and H2O are hindered too much. In 5678 of our rev-vdW-DF2 calculations of a fragment or a saddle in a layer of another, made after this rule was chosen, the mean rise was 0.52 eV, and 0.80 eV by this rule, whose mean error was 0.50 eV (77% of the rises' mean size). 40% of those layers were of O, CO, Cl or F, and 75% on pure metals. A full layer can jam, since a step's products need their whole size in it, which can give a false lack of growth. Growth can be very sensitive to those sizes: making one residue 7% smaller cut one cycle's a hundredfold, and giving fragments that differ only in H their own sizes, in place of one, moved some onsets by over 200 K, in several functionals alike. The model also assumes that H crowds only H, that bare metal atoms crowd only each other, that a co-reactant's own O, N, halogen, Si, B, Al or Zn species crowd only each other (but for O beside a halide or oxide precursor), and that all the rest crowd each other. In DFT's layers those groups do crowd each other. The assumption stands in for a real layer's defects and for reactions on top of it, so the groups' amounts can add up to more than a real face holds. One further run has a single group."}, "checks_against_measurements": ["This model missed our pass mark against published processes (70% of each outcome right, and temperatures within 50 K, better than guessing their median and 75% in order). So did an earlier version, whose cases guided its changes. It ran at its own doses, on flat faces, and is fitted to no case, but wasn't built blind to any. Growth counted, self-limited or not, at any temperature that the paper tried, unless one foreign solid stayed favoured. The figures are rev-vdW-DF2's. Its new cases are too few for a pass. Of 6 processes that grew the metal, it grew it in 3, but all of those are just old cases with one more dose. In 6 that grew an oxide or a nitride, it grew no metal, but nothing else either. For 7 precursors, its temperatures of decomposition were a mean 219 K from the published ones (42% of the absolute temperature; +162 K with its sign), or 120 K (23%; +40 K) if their carbon can become graphite, against 85 K for guessing their median. Many of the published ones are only upper bounds, and one is disputed. On the old cases, which are no test of the changes, it grew the metal in 19 of the 24 that did (RPBE in 4, and rev-vdW-DF2 in 2 if every adsorbate crowds every other), and wrongly in 3 of the 11 that didn't. It was off by 78 K (16%; +58 K) in 18 lowest reported temperatures of growth, against 47 K for guessing, and by 267 K (50%; +255 K) in 8 of decomposition, or 126 K (24%; +37 K) with graphite, against 86 K. Temperatures outside 50 to 650 °C count as those ends, and without graphite 9 of the 15 precursors didn't decompose below 650 °C. Most of the processes that grew the metal burn the ligands of Ru, Rh or Ir, and none confirms the model's growth from a chloride, or of a silicide or an aluminide.", "The model also missed our pass mark on published processes for Co, Cu, Ni, Pt, W and four nitrides, with no silicide or aluminide among them. They were listed beforehand, but the model was then changed after runs on closely related cycles, and a few weren't calculated. In rev-vdW-DF2 it grew the metal in 13 of 15 that did (7 if every adsorbate crowds every other, and 4 in RPBE), though two of those were only a Cu precursor's own decomposition. The count stayed at 13 until more of nitrogen's steps were added, which made it 14, but that came after these results had been seen, so the gain is no test. It grew the metal in just 2 of 12 more that had been set aside as poorer tests. It grew a conducting nitride in 2 of 10 that did, and only from 450 °C. Of 28 that gave an oxide, another nitride or nothing, it wrongly grew the conductor in 11 (4 with that crowding), and nothing in 14. With O₂ or O₃ as the only co-reactant, all 12 processes of Co, Cu, Ni and W really gave oxides, but it gave the metal in 7. It was off by a mean 122 K (23% of the absolute temperature; +89 K with its sign) in 11 lowest reported temperatures of growth, most of all on the nitrides, against 79 K for guessing their median. In 11 temperatures of decomposition, many only bounds and none on Cu or Ni, it was off by 264 K (51%; +264 K), or 135 K (26%; +84 K) with graphite, against 66 K. Those figures count as 650 °C the 2 that didn't grow below that, and the 7 that didn't decompose (1 with graphite).", "Against the tabulated enthalpies of 26 whole reactions of 12 precursors (halides, carbonyls and RuO₄), for each molecule of precursor, the mean absolute error was 1.57 eV (47% of the mean size) in rev-vdW-DF2, 1.59 (47%) in r²SCAN+rVV10, 1.94 (57%) in optB88-vdW and 1.76 (52%) in RPBE. Every one was too far uphill in every method, so the methods' spread doesn't show this error. VASP repeated three of them in all but RPBE, and was a further 0.05 to 0.36 eV uphill (2% to 13% of the error). In rev-vdW-DF2, 93 differences between them of over 0.3 eV (5.1 on average) were 15% off, and 95% had the right sign. So rev-vdW-DF2 missed our pass mark (0.5 eV and 15%). For 3 that burn two precursors' ligands, the mean absolute error was 5.53 eV (8.9% of the mean size) in rev-vdW-DF2, 4.46 (7.1%) in r²SCAN+rVV10, 5.67 (9.1%) in optB88-vdW and 4.88 (7.8%) in RPBE. So rev-vdW-DF2 missed our pass mark (the same).", "Against 15 barriers of small molecules on Ru, Rh, Ir and NiAl, derived from measurements (three are those of functionals that match molecular beams, one of them RPBE), the mean absolute error was 0.41 eV (46% of the mean size) in rev-vdW-DF2, 0.50 (55%) in r²SCAN+rVV10, 0.35 (39%) in optB88-vdW and 0.16 (18%) in RPBE. On average rev-vdW-DF2 put the 7 from the gas 0.56 eV (77%) too low, the 5 splittings on the surface 0.29 eV (31%) too low and the 3 recombinations 0.28 eV (22%) too high. In rev-vdW-DF2, 29 differences between them of over 0.2 eV (0.87 on average) were 58% off, and 86% had the right sign. So rev-vdW-DF2 missed our pass mark (0.2 eV and 25%, with differences under 50% off and 85% right in sign). RPBE met it. Trends between faces are barely tested. No measured case had a halogen, a precursor or a large ligand, or was on Mo or a silicide.", "Against 9 binding energies of H, O and small molecules on Ru, Rh and Ir, derived from measurements, the mean absolute error was 0.33 eV (29% of the mean size) in rev-vdW-DF2, 0.49 (43%) in r²SCAN+rVV10, 0.33 (29%) in optB88-vdW and 0.29 (25%) in RPBE. In rev-vdW-DF2, all of them were too strong. RPBE's error is mostly that of NH₃ and two alkanes, which it binds too weakly or not at all. In rev-vdW-DF2, 7 differences between them of over 0.2 eV (0.61 on average) were 25% off, and 100% had the right sign. So rev-vdW-DF2 missed our pass mark (0.2 eV and 25%, with differences under 50% off and 85% right in sign). Trends between faces are barely tested. No measured case had a halogen, a precursor or a large ligand, or was on Mo or a compound."], "this_network": {"fragments": 59, "steps": {"with a saddle": 102, "with no saddle on their lowest proposed path": 9, "with an estimated top": 16, "dropped, since a fragment of theirs falls apart by itself": 4}, "layers": 7}, "how_steps_are_given": "Each functional's list is the reaction energy and the barrier (electronic, in eV), and log10 of the rate constant per second at 200, 300 and 400 °C. All are for the bare face, and count from reactants that lie apart, so crowding changes them. A rate is the constant times each reactant's coverage, and a landing's is for one site at its dose's pressure. The bonds and the prefactor are rev-vdW-DF2's, and the prefactor goes with the electronic barrier at 300 °C. The lists of fastest steps rank only scissions, chosen transfers and desorption, and not additions or most other reverse steps, which may be faster.", "cycle": {"simulation": "rev-vdW-DF2's at 400 °C", "outcome": "no growth of HfN", "route": "A closed route for one unit of film, which doesn't run at any useful rate. It's pieced together from the commonest steps in any of that simulation's cycles, with a preference for taking up a co-reactant and for ordinary by-products.", "net": {"reaction": "HfF4(g) + 1/2 H2(g) + NH3(g) → HfN(s) + 4 HF(g)", "electronic energy, and free energy at 200, 300 and 400 °C with each gas at 1 bar, in eV": {"rev-vdW-DF2": [3.54, 2.7, 2.53, 2.36], "r²SCAN+rVV10": [3.67, 2.83, 2.66, 2.49], "optB88-vdW": [3.75, 2.91, 2.74, 2.57], "RPBE": [4.33, 3.5, 3.33, 3.16]}, "agreement": "The functionals agree on the sign at 300 °C, where they differ by up to 0.80 eV, or 28% of its mean size."}, "doses": [{"dose": "HfF4", "sum": "HfF4(g) → HfF4*", "steps": [{"step": "HfF4(g) → HfF4*", "rev-vdW-DF2": [-3.23, 0.0, 3.7, 3.7, 3.6], "r²SCAN+rVV10": [-3.99, 0.0, 3.3, 3.6, 3.6], "optB88-vdW": [-3.47, 0.0, 3.7, 3.7, 3.6], "RPBE": [-2.07, 0.0, 3.7, 3.7, 3.6]}]}, {"dose": "NH3", "sum": "HfF4* + NH3(g) → HfN(s) + 3/2 H2(g) + 4 F*", "steps": [{"step": "NH3(g) → NH3*", "rev-vdW-DF2": [-1.07, 0.0, 5.3, 5.2, 5.2], "r²SCAN+rVV10": [-1.17, 0.0, 5.3, 5.2, 5.2], "optB88-vdW": [-1.11, 0.0, 5.3, 5.2, 5.2], "RPBE": [-0.59, 0.0, 5.3, 5.2, 5.2]}, {"step": "NH3* → NH2* + H*", "rev-vdW-DF2": [-0.43, 1.02, 2.7, 4.3, 5.4], "r²SCAN+rVV10": [-0.74, 0.99, 3.0, 4.5, 5.6], "optB88-vdW": [-0.59, 1.06, 2.3, 4.0, 5.2], "RPBE": [-0.46, 1.06, 2.2, 3.9, 5.1], "bonds_at_the_saddle": "N–H 1.46 Å", "log10_prefactor": 13.3}, {"step": "HfF4* + NH2* → Hf(NH2)F4*", "rev-vdW-DF2": [-1.06, 0.27, 9.9, 10.4, 10.8], "r²SCAN+rVV10": [-1.05, 0.39, 8.7, 9.5, 10.0], "optB88-vdW": [-1.01, 0.31, 9.5, 10.1, 10.5], "RPBE": [-1.04, 0.34, 9.2, 9.9, 10.3], "bonds_at_the_saddle": "Hf–N 3.01 Å", "log10_prefactor": 12.8}, {"step": "Hf(NH2)F4* → Hf(NH)F4* + H*", "rev-vdW-DF2": [-0.28, 1.27, 0.5, 2.6, 4.1], "r²SCAN+rVV10": [-0.57, 1.28, 0.3, 2.5, 4.0], "optB88-vdW": [-0.45, 1.33, -0.1, 2.1, 3.6], "RPBE": [-0.41, 1.37, -0.6, 1.7, 3.3], "bonds_at_the_saddle": "N–H 1.44 Å", "log10_prefactor": 13.7}, {"step": "Hf(NH)F4* → Hf(NH)F3* + F*", "rev-vdW-DF2": [0.44, 1.26, -0.5, 1.9, 3.5], "r²SCAN+rVV10": [0.47, 1.39, -1.9, 0.7, 2.5], "optB88-vdW": [0.44, 1.26, -0.5, 1.8, 3.5], "RPBE": [0.51, 1.25, -0.4, 2.0, 3.6], "bonds_at_the_saddle": "Hf–F 3.73 Å", "log10_prefactor": 12.9}, {"step": "Hf(NH)F3* → HfNF3* + H*", "rev-vdW-DF2": [0.25, 1.53, -1.5, 1.1, 3.0], "r²SCAN+rVV10": [-0.03, 1.49, -1.1, 1.5, 3.3], "optB88-vdW": [0.09, 1.49, -1.1, 1.4, 3.3], "RPBE": [0.1, 1.25, 1.4, 3.5, 5.0], "bonds_at_the_saddle": "N–H 1.40 Å", "log10_prefactor": 14.5}, {"step": "HfNF3* → HfNF2* + F*", "rev-vdW-DF2": [0.61, 1.23, -0.1, 2.2, 3.8], "r²SCAN+rVV10": [0.71, 1.36, -1.5, 1.0, 2.8], "optB88-vdW": [0.6, 1.24, -0.2, 2.1, 3.8], "RPBE": [0.46, 1.23, 0.0, 2.2, 3.8], "bonds_at_the_saddle": "Hf–F 3.72 Å", "log10_prefactor": 13.0}, {"step": "HfNF2* → HfNF* + F*", "rev-vdW-DF2": [0.38, 1.21, 0.3, 2.6, 4.1], "r²SCAN+rVV10": [0.27, 1.15, 1.0, 3.1, 4.6], "optB88-vdW": [0.29, 1.12, 1.3, 3.4, 4.8], "RPBE": [0.17, 1.12, 1.2, 3.3, 4.8], "bonds_at_the_saddle": "Hf–F 3.66 Å", "log10_prefactor": 13.2}, {"step": "HfNF* → HfN* + F*", "rev-vdW-DF2": [0.4, 1.11, 0.9, 3.0, 4.4], "r²SCAN+rVV10": [0.47, 1.2, -0.1, 2.1, 3.7], "optB88-vdW": [0.39, 1.1, 1.0, 3.0, 4.5], "RPBE": [0.26, 1.11, 0.9, 2.9, 4.4], "bonds_at_the_saddle": "Hf–F 3.52 Å", "log10_prefactor": 12.7}, {"step": "HfN* → HfN(s), as at a kink, with no saddle by assumption", "reaction_energy_eV": {"rev-vdW-DF2": -3.27, "r²SCAN+rVV10": -3.31, "optB88-vdW": -3.12, "RPBE": -2.89}}, {"step": "2 H* → H2*", "times": "3/2", "rev-vdW-DF2": [0.57, 1.15, 0.9, 3.0, 4.5], "r²SCAN+rVV10": [0.92, 1.37, -1.5, 1.1, 2.9], "optB88-vdW": [0.73, 1.28, -0.5, 1.8, 3.5], "RPBE": [0.76, 1.35, -1.2, 1.3, 3.0], "bonds_at_the_saddle": "H–H 1.17 Å", "log10_prefactor": 13.1}, {"step": "H2* → H2(g)", "times": "3/2", "rev-vdW-DF2": [0.15, 0.15, 12.4, 12.5, 12.6], "r²SCAN+rVV10": [0.22, 0.22, 11.7, 11.9, 12.1], "optB88-vdW": [0.16, 0.16, 12.3, 12.5, 12.5], "RPBE": [-0.05, 0.0, 13.0, 13.1, 13.1], "log10_prefactor": 13.9}]}, {"dose": "H2", "sum": "2 H2(g) + 4 F* → 4 HF(g)", "steps": [{"step": "H2(g) → H2*", "times": "2", "rev-vdW-DF2": [-0.15, 0.0, 5.8, 5.7, 5.7], "r²SCAN+rVV10": [-0.22, 0.0, 5.8, 5.7, 5.7], "optB88-vdW": [-0.16, 0.0, 5.8, 5.7, 5.7], "RPBE": [0.05, 0.05, 4.2, 4.5, 4.7]}, {"step": "H2* → 2 H*", "times": "2", "rev-vdW-DF2": [-0.57, 0.58, 6.6, 7.4, 8.0], "r²SCAN+rVV10": [-0.92, 0.45, 7.9, 8.6, 9.0], "optB88-vdW": [-0.73, 0.55, 6.9, 7.7, 8.2], "RPBE": [-0.76, 0.58, 6.5, 7.4, 8.0], "bonds_at_the_saddle": "H–H 1.17 Å", "log10_prefactor": 12.5}, {"step": "F* + H* → HF(g)", "times": "4", "note": "No minimum was found for HF*, whose pieces stand for it.", "rev-vdW-DF2": [2.79, 2.79, -15.1, -9.9, -6.2], "r²SCAN+rVV10": [3.29, 3.29, -20.5, -14.3, -10.0], "optB88-vdW": [3.04, 3.04, -17.7, -12.0, -8.0], "RPBE": [2.66, 2.66, -13.8, -8.7, -5.2], "log10_prefactor": 14.7}]}]}, "competing_reactions": {"fastest_steps_of_each_reactant_and_ligand": {"HfF4*": [{"step": "HfF4* → HfF3* + F*", "rev-vdW-DF2": [0.37, 1.23, 0.0, 2.3, 3.9], "r²SCAN+rVV10": [0.34, 1.29, -0.6, 1.8, 3.5], "optB88-vdW": [0.33, 1.2, 0.3, 2.5, 4.1], "RPBE": [0.2, 1.19, 0.4, 2.6, 4.2], "bonds_at_the_saddle": "Hf–F 3.81 Å", "log10_prefactor": 13.1}, {"step": "HfF4* + H* → HfF3* + F* + H*", "note": "Its top isn't a converged saddle, but is held where a learned potential's was. No minimum was found for HF*, whose pieces stand for it.", "rev-vdW-DF2": [0.37, 2.67, -15.2, -10.2, -6.6], "r²SCAN+rVV10": [0.34, 3.04, -19.2, -13.4, -9.3], "optB88-vdW": [0.33, 2.84, -17.0, -11.6, -7.8], "RPBE": [0.2, 2.6, -14.5, -9.5, -6.0], "log10_prefactor": 13.4}, {"step": "HfF4* → HfF4(g)", "rev-vdW-DF2": [3.23, 3.23, -16.5, -10.6, -6.6], "r²SCAN+rVV10": [3.99, 3.99, -24.5, -17.3, -12.2], "optB88-vdW": [3.47, 3.47, -19.0, -12.7, -8.4], "RPBE": [2.07, 2.07, -4.0, -0.4, 2.2], "log10_prefactor": 17.8}], "NH3*": [{"step": "NH3* + NH* → 2 NH2*", "rev-vdW-DF2": [-1.08, 0.0, 13.0, 13.1, 13.1], "r²SCAN+rVV10": [-1.15, 0.0, 13.0, 13.1, 13.1], "optB88-vdW": [-1.06, 0.0, 13.0, 13.1, 13.1], "RPBE": [-0.8, 0.0, 13.0, 13.1, 13.1], "bonds_at_the_saddle": "N–H 1.41 Å, N–H 1.25 Å", "log10_prefactor": 13.1}, {"step": "NH3* + N* → NH2* + NH*", "rev-vdW-DF2": [-1.4, 0.0, 13.0, 13.1, 13.1], "r²SCAN+rVV10": [-1.51, 0.0, 13.0, 13.1, 13.1], "optB88-vdW": [-1.45, 0.0, 13.0, 13.1, 13.1], "RPBE": [-1.52, 0.0, 13.0, 13.1, 13.1], "bonds_at_the_saddle": "N–H 1.44 Å, N–H 1.26 Å", "log10_prefactor": 13.1}, {"step": "NH3* → NH3(g)", "rev-vdW-DF2": [1.07, 1.07, 4.5, 6.3, 7.5], "r²SCAN+rVV10": [1.17, 1.17, 3.4, 5.4, 6.7], "optB88-vdW": [1.11, 1.11, 4.1, 5.9, 7.2], "RPBE": [0.59, 0.59, 9.6, 10.5, 11.1], "log10_prefactor": 15.7}, {"step": "NH3* → NH2* + H*", "values": "as above"}], "H2*": [{"step": "H2* → H2(g)", "values": "as above"}, {"step": "H2* → 2 H*", "values": "as above"}, {"step": "H2* + F* → F* + 2 H*", "note": "Its top isn't a converged saddle, but is held where a learned potential's was. No minimum was found for HF*, whose pieces stand for it.", "rev-vdW-DF2": [-0.57, 1.55, -5.2, -2.3, -0.3], "r²SCAN+rVV10": [-0.92, 1.62, -5.9, -2.9, -0.8], "optB88-vdW": [-0.73, 1.61, -5.8, -2.8, -0.8], "RPBE": [-0.76, 1.47, -4.3, -1.6, 0.3], "log10_prefactor": 11.3}]}, "the_precursor_alone": {"about": "One dose and purge of the precursor on the clean face at 400 °C, in rev-vdW-DF2's simulation.", "gases_given_off_less_taken_up_per_nm2": {"HfF4(g)": -3.5, "HfF3(g)": 0.0072}, "left_on_each_nm2": {"HfF4*": 3.5}, "one_of_its_routes": "HfF4(g) → HfF4*", "steps": [{"step": "HfF4(g) → HfF4*", "values": "as above"}]}, "by_thermodynamics": {"about": "Each reactant's most favourable overall reaction by itself or with the film, whatever its rate, among the calculated solids and this network's gases, by rev-vdW-DF2's free energy at 300 °C.", "HfF4": {"reaction": "HfF4(g) → HfF4(s)", "electronic energy, and free energy at 200, 300 and 400 °C with each gas at 1 bar, in eV": {"rev-vdW-DF2": [-1.99, -0.91, -0.7, -0.5], "r²SCAN+rVV10": [-2.72, -1.64, -1.43, -1.23], "optB88-vdW": [-2.29, -1.21, -1.0, -0.8], "RPBE": [-0.54, 0.53, 0.74, 0.95]}, "agreement": "The functionals disagree on the sign at 300 °C, where they differ by up to 2.17 eV, or 224% of its mean size."}, "NH3": {"reaction": "3 HfN(s) + NH3(g) → Hf3N4(s) + 3/2 H2(g)", "electronic energy, and free energy at 200, 300 and 400 °C with each gas at 1 bar, in eV": {"rev-vdW-DF2": [-0.07, -0.45, -0.47, -0.5], "r²SCAN+rVV10": [-0.35, -0.73, -0.75, -0.77], "optB88-vdW": [-0.27, -0.65, -0.67, -0.69], "RPBE": [0.44, 0.06, 0.04, 0.02]}, "agreement": "The functionals disagree on the sign at 300 °C, where they differ by up to 0.79 eV, or 164% of its mean size."}, "H2": "none"}, "decomposition_in_the_gas": {"method": "Single points in Gaussian bases in our DFT code, on PBE0-D3(BJ) structures, for the single steps that a search with the learned potential OrbMol-v2 found likeliest. Saddles have transition-state theory's rates, and bonds that break without one a ceiling, from rejoining at every collision. The rates are for 10 Pa of the vapour in 100 Pa of N2, and are forward ones alone, so less is lost where the products rejoin. Surfaces, chains and routes of several steps aren't counted, and can be far faster. Against 5 measured rates of silanes' and aluminium alkyls' eliminations at high pressure, the rates were off by a mean factor of 18.1 in ωB97M-V, 19.8 in PBE0-D3(BJ) and 86.0 in r²SCAN-D4. As free-energy barriers, in ωB97M-V, 8 differences between them of over 0.2 eV (0.68 on average) were 29% off, and 100% had the right sign. So ωB97M-V missed our pass mark (tenfold, with differences under 50% off and 85% right in sign). No transition metal's rate was checked, nor the slowing at low pressure. These rates aren't in the simulation.", "HfF4": {"fastest_at_400_°C": "HfF4 → HfF3 + F", "doubts": ["Some of these results are doubtful; see the notes after them."], "log10 of a ceiling on the calculated channels' forward rate per second at 200, 300 and 400 °C": {"ωB97M-V": [-55.9, -43.1, -34.3], "PBE0-D3(BJ)": [-54.0, -41.6, -33.0], "r²SCAN-D4": [-55.5, -42.9, -34.1], "ωB97M(2)": [-55.4, -42.7, -33.9], "CCSD(T)": [-57.0, -43.9, -35.0]}, "notes_on_the_results": {"doubts": ["The splitting of Hf2F8 isn't counted as decomposition. In ωB97M-V, 4.24% of the formula units in 10 Pa are single HfF4 at 100 °C, and 100% at 400 °C. The total lacks their reactions with each other, and the oligomers' own channels."]}}, "NH3": {"fastest_at_400_°C": "NH3 → NH2 + H", "log10 of a ceiling on the calculated channels' forward rate per second at 200, 300 and 400 °C": {"ωB97M-V": [-38.2, -29.6, -23.6], "PBE0-D3(BJ)": [-36.8, -28.6, -22.7], "r²SCAN-D4": [-36.3, -28.1, -22.3], "ωB97M(2)": [-38.4, -29.8, -23.8], "CCSD(T)": [-37.9, -29.4, -23.5]}}, "H2": {"fastest_at_400_°C": "H2 → 2 H", "log10 of a ceiling on the calculated channels' forward rate per second at 200, 300 and 400 °C": {"ωB97M-V": [-39.8, -31.6, -25.8], "PBE0-D3(BJ)": [-38.0, -30.1, -24.5], "r²SCAN-D4": [-39.4, -31.3, -25.6], "ωB97M(2)": [-39.8, -31.6, -25.8], "CCSD(T)": [-40.2, -31.9, -26.1]}}}}, "simulated_growth": {"about": "Simulated every 25 °C. Growth is the metal's atoms a nm² in the last cycle, and counts from 0.15. It's unlimited, as in chemical vapour deposition, if it's over 30 or if a dose of the precursor by itself still deposits over a quarter as much after 200 to 1,900 s of it, on the shared steps, which lack any traps or routes that this cycle's add. That deposit may then still be changing, by tenfold or more. What one reactant deposits otherwise is named at about that share, and etching is a net loss of the metal. Such rates assume an endless supply of gas. Self-limited growth needn't be saturated, since the cycle may clear the residues that stop a reactant by itself. A window is where growth is self-limited, the metal's share of the deposit is within 9 at.% of the film's, the precursor doesn't go on depositing with its residues, and no foreign solid is named. One is named only if it's favoured at the end of every dose (in unlimited growth, of the precursor's), among the elements and the incomplete set of compounds, nearly all binary, that were calculated. The face also has to hold over one atom a nm² of each of its foreign elements, even if only in whole ligands, so a solid may be favoured within a window too. Of several, the one that gains most for each of its atoms is named, though another may be more stable. Here a deposit with over 7 N for 6 Hf is off the film's composition too, since Hf3N4 would otherwise count as HfN. All four functionals put every checked deposition from a halide, a carbonyl or RuO4 too far uphill, by about half of its enthalpy's mean size, so a lack of growth, or etching, may be false even where they agree.", "doubt": "On a nitride the model has only some of the states through which a real cycle may run, and the metal has to lose its halogens and organic ligands before it joins the film. That can decide the outcome, so a lack of growth may be false. In rev-vdW-DF2 HfF4's dose is over 10,000 times its vapour pressure at 50 to 225 °C, so it would probably just condense there. The model doesn't let it, so any growth there may be false.", "rev-vdW-DF2": {"outcomes": {"50 to 500 °C": "no growth of HfN", "525 to 650 °C": "no growth of HfN; a dose converts or removes nearly all of the main solid within reach, so the amounts may depend on that assumed depth"}, "°C": [100, 150, 200, 250, 300, 350, 400], "Hf in a cycle": [0, 0, 0, 0, 0, 0, 0], "N in a cycle": [0.012, 0, 0, 0, 0, 0, 0], "Hf from the precursor alone": [0, 0, 0, 0, 0, 0, 0], "still_changing_in_the_last_cycle": "525 °C", "at_400_°C_where_the_cycles_give_no_growth": {"left_on_each_nm2": {"Hf(NH)F4*": 3.1, "F*": 0.12}, "most_limiting_step": "None was found within a few cycles, but making F* + H* → HF(g) ten times faster both ways helps later. Over the last 20 of 200 more cycles the mean growth is 6e-05 with that haste, and 4.1e-06 without. No other step was followed so long."}}, "r²SCAN+rVV10": {"outcomes": {"50 to 550 °C": "no growth of HfN", "575 to 650 °C": "no growth of HfN; a dose converts or removes nearly all of the main solid within reach, so the amounts may depend on that assumed depth"}, "°C": [100, 150, 200, 250, 300, 350, 400], "Hf in a cycle": [0, 0, 0, 0, 0, 0, 0], "N in a cycle": [0, 0, 0, 0, 0, 0, 0], "Hf from the precursor alone": [0, 0, 0, 0, 0, 0, 0], "at_400_°C_where_the_cycles_give_no_growth": {"left_on_each_nm2": {"Hf(NH)F4*": 3.1, "F*": 0.16}}}, "optB88-vdW": {"outcomes": {"50 to 475 °C": "no growth of HfN", "500 to 650 °C": "no growth of HfN; a dose converts or removes nearly all of the main solid within reach, so the amounts may depend on that assumed depth"}, "°C": [100, 150, 200, 250, 300, 350, 400], "Hf in a cycle": [0, 0, 0, 0, 0, 0, 0], "N in a cycle": [0.0087, 0, 0, 0, 0, 0, 0], "Hf from the precursor alone": [0, 0, 0, 0, 0, 0, 0], "at_400_°C_where_the_cycles_give_no_growth": {"left_on_each_nm2": {"Hf(NH)F4*": 3.1, "F*": 0.21}, "most_limiting_step": "None was found within a few cycles, but making F* + H* → HF(g) ten times faster both ways helps later. Over the last 20 of 200 more cycles the mean growth is 8.1e-06 with that haste, and 5.4e-07 without. No other step was followed so long."}}, "RPBE": {"outcomes": {"50 to 125 °C": "no growth of HfN", "150 °C": "no growth of HfN; a dose converts or removes nearly all of the main solid within reach, so the amounts may depend on that assumed depth", "175 to 425 °C": "no growth of HfN", "450 to 650 °C": "no growth of HfN; a dose converts or removes nearly all of the main solid within reach, so the amounts may depend on that assumed depth"}, "°C": [100, 150, 200, 250, 300, 350, 400], "Hf in a cycle": [0, 0, 0, 0, 0, 0, 0], "N in a cycle": [0, 0.02, 0, 0, 0, 0, 0], "Hf from the precursor alone": [0, 0, 0, 0, 0, 0, 0], "at_400_°C_where_the_cycles_give_no_growth": {"left_on_each_nm2": {"F*": 4.2, "Hf(NH)F4*": 0.72}, "most_limiting_step": "F* + H* → HF(g), in the dose and purge of H2. Its barrier on the bare face is 2.66 eV. Made ten times faster both ways, it raises the growth a few cycles later from 1.6e-06 to 2.3e-05, the most of 2 tried that pile up no residue. Over the last 20 of 200 more cycles the mean growth is 0.00018 with that haste, and 3.9e-06 without."}}, "rev-vdW-DF2, if every adsorbate crowds every other": {"50 to 75 °C": "no growth of HfN, with solid HfH2 favoured", "100 to 525 °C": "no growth of HfN", "550 to 575 °C": "self-limited growth, off the film's composition", "600 to 625 °C": "self-limited growth; a dose converts or removes nearly all of the main solid within reach, so the amounts may depend on that assumed depth", "650 °C": "no growth of HfN; a dose converts or removes nearly all of the main solid within reach, so the amounts may depend on that assumed depth"}, "rev-vdW-DF2, if a metal atom can join or leave the film with one halogen, as at a kink": {"50 to 500 °C": "no growth of HfN", "525 to 650 °C": "no growth of HfN; a dose converts or removes nearly all of the main solid within reach, so the amounts may depend on that assumed depth"}}, "one_simulated_cycle": {"about": "Cycle 100 of rev-vdW-DF2's simulation at 400 °C, on each nm². Only the largest amounts are given.", "doses": [{"dose": "HfF4", "gases_given_off_less_taken_up": {}, "left_after_its_purge": {"Hf(NH)F4*": 3.1, "F*": 0.12}, "change_in_solids": {}}, {"dose": "NH3", "gases_given_off_less_taken_up": {"H2(g)": 59, "NH3(g)": -40, "N2(g)": 20}, "left_after_its_purge": {"Hf(NH)F4*": 3.1, "F*": 0.12}, "change_in_solids": {"HfN(s)": -0.53, "Hf3N4(s)": 0.18}}, {"dose": "H2", "gases_given_off_less_taken_up": {"H2(g)": -0.27, "NH3(g)": 0.18}, "left_after_its_purge": {"Hf(NH)F4*": 3.1, "F*": 0.12}, "change_in_solids": {"HfN(s)": 0.53, "Hf3N4(s)": -0.18}}]}, "simulated_window_up_to_400_°C": {"rev-vdW-DF2": "none", "r²SCAN+rVV10": "none", "optB88-vdW": "none", "RPBE": "none", "agreement": "No functional has one.", "rev-vdW-DF2, if every adsorbate crowds every other": "none", "rev-vdW-DF2, if a metal atom can join or leave the film with one halogen, as at a kink": "none"}}